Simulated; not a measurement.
{"formula": "Tl3LaTb2Se6", "space_group": "C2/m", "property": "relaxed structure and formation energy", "method": {"name": "r²SCAN+rVV10", "program": "our DFT code"}, "notes": ["A learned potential took the relaxation's first steps, and DFT finished it. No distortion of lower symmetry was looked for, except any that an order of spins or orbitals brings, so the crystal may be unstable against one.", "The values with spin–orbit coupling rest on a further run, with no atom moved. All the others leave it out. In our tests on six compounds, our DFT code and VASP differed by 0.01 eV per atom on average in the coupling's effect on the formation energy.", "The hull is built from a list of measured and predicted phases of these elements, in the same method. Most of those were relaxed by a learned potential and then loosely by DFT, which in a few left the potential's cell as it was.", "A label such as Tl1 counts that element's sites, in the structure's order.", "The formation energy is relative to hcp Tl, double hcp La, hcp Tb (taken without spin, though weak 5d moments would lower that metal by about 20 meV per atom in r²SCAN with 4f frozen) and trigonal Se.", "Our list of phases has no other structure of this formula, so none was compared.", "Tb is calculated as trivalent, with its 4f electrons held in the core, so their moment and levels are left out. Its PAW file is pslibrary's, regenerated with an added f projector that was set by agreement with VASP.", "Holding 4f in the core leaves false steps in formation energy from one lanthanide to the next. The energy above the hull mostly cancels these steps. A frozen 4f shell overstates the lanthanides' contraction. In our r²SCAN tests against measured cells, insulators' volumes were typically 2% too large with Pr or Nd and 1 to 2% too small with Dy to Tm, against 0.5% too large with Y, La or Lu.", "The gap in r²SCAN+rVV10 is typically 20 to 30% too narrow, by our tests.", "Its values with spin–orbit coupling are our DFT code's without it, plus the changes that VASP finds in r²SCAN, since our DFT code can't add it with our PAW files that hold 4f electrons in the core."], "values": {"formation_energy_eV_per_atom": -1.617, "energy_above_hull_meV_per_atom": 4, "band_gap_eV": 1.55, "gap_is_direct": false, "least_direct_gap_eV": 1.98, "density_g_per_cm3": 7.21, "volume_Å3_per_atom": 29.65, "magnetic_order_without_4f_moments": "none", "formation_energy_with_spin_orbit_eV_per_atom": -1.583, "band_gap_with_spin_orbit_eV": 1.52, "least_direct_gap_with_spin_orbit_eV": 1.81, "dimensions_of_bonding": 3, "is_polar": false, "nearest_neighbours_Å": {"Tb–Se": 2.88, "La–Se": 2.99, "Tl–Se": 3.25}, "neighbours": {"Tl1": "6 Se (2 at 3.25 and 4 at 3.33 Å) [TlSe₆ octahedron, angles 78 to 102°]", "Tl2": "6 Se (2 at 3.25 and 4 at 3.33 Å) [TlSe₆ octahedron, angles 78 to 103°]", "La": "6 Se (2 at 2.99 and 4 at 3.00 Å) [LaSe₆ octahedron, angles 86 to 94°]", "Tb": "6 Se (2 at 2.88 and 4 at 2.89 Å) [TbSe₆ octahedron, angles 85 to 92°]", "Se1": "2 Tb at 2.88 Å, 1 La at 2.99 Å and 3 Tl (1 at 3.25 and 2 at 3.33 Å)", "Se2": "2 Tb at 2.89 Å, 1 La at 3.00 Å and 3 Tl (1 at 3.25 and 2 at 3.33 Å)"}, "lowest_mixture_of_other_formulas": [{"formula": "TlTbSe2", "space_group": "R-3m", "share_of_atoms": 0.667, "formation_energy_eV_per_atom": -1.609, "structure_is_from": "the Materials Project"}, {"formula": "TlLaSe2", "space_group": "R-3m", "share_of_atoms": 0.333, "formation_energy_eV_per_atom": -1.645, "structure_is_by_analogy": true}], "energy_above_that_mixture_meV_per_atom": 4}, "structure": {"cell": {"a": 7.325, "b": 12.679, "c": 8.04, "beta": 107.65}, "sites": [["Tl", "2a", 0, 0, 0], ["Tl", "4g", 0, 0.3358, 0], ["La", "2d", 0, 0.5, 0.5], ["Tb", "4h", 0, 0.1668, 0.5], ["Se", "4i", 0.2239, 0, 0.7073], ["Se", "8j", 0.2428, 0.3273, 0.7105]], "relaxed_in": "r²SCAN+rVV10", "before_relaxation": {"source": "a calculated one from the Alexandria database", "space_group": "C2/m", "cell": {"a": 7.412, "b": 12.831, "c": 8.13, "beta": 107.67}, "sites": [["Tl", "2a", 0, 0, 0], ["Tl", "4g", 0, 0.3349, 0], ["La", "2d", 0, 0.5, 0.5], ["Tb", "4h", 0, 0.1667, 0.5], ["Se", "4i", 0.2244, 0, 0.7055], ["Se", "8j", 0.2414, 0.3279, 0.7078]]}}, "notes_on_the_results": {"notes": ["Through its 6 Se, each Tl shares edges with 6 Tl, 2 La and 4 Tb, and corners with 2 La and 4 Tb. Through its 6 Se, La shares edges with 6 Tl and 6 Tb, and corners with 6 Tl. Through its 6 Se, Tb shares edges with 6 Tl, 3 La and 3 Tb, and corners with 6 Tl.", "No moments survive from a start with parallel spins.", "The band gap is indirect, from the zone-boundary point k = (0, 0, 0.5) to the zone-boundary point k = (0.5, 0.5, −0.5). The least direct gap lies at the zone-boundary point k = (0, 0, 0.5). Here k is in the reciprocal axes of the conventional cell.", "In VASP's r²SCAN, the gap with spin–orbit coupling is 1.58 eV, against 1.61 eV without it."], "on_the_method": {"known_error": "On compounds with a large volume per atom in our tests, it missed measured formation enthalpies by 0.06 eV per atom and volumes by 1.7% on average. Its competing phases and elements may have used any of our builds. Put on one zero, their energies agreed within 0.13 meV per atom in nine of ten, but about one magnetic run in fifty ended in another state."}}, "run_times": {"relaxation_and_ground_state": ["The learned potential PET-OMat, first guess at the structure, which DFT may not use (12 atoms): 6 s on 4 vCPUs (Intel Xeon).", "Our DFT code, r²SCAN+rVV10 single point (12 atoms, 3×3×3 k-mesh, spin-polarised): 47 s on 4 vCPUs (Intel Xeon).", "Our DFT code, r²SCAN+rVV10 relaxation, 2 runs (12 atoms): 12 s (3×3×3 k-mesh, 5 steps) and 19 s (5×5×5 k-mesh, 2 steps) on 16 vCPUs (Intel Xeon).", "Our DFT code, r²SCAN+rVV10 single point with band energies, 2 runs (12 atoms, 24 k-points): 15 s (bands at 41 k-points) and 23 s (bands at 77 k-points) on 16 vCPUs (Intel Xeon).", "Our DFT code, r²SCAN+rVV10 single point with band energies (12 atoms, 24 k-points, bands at 17 k-points): 31 s on 4 vCPUs (Intel Xeon)."]}}